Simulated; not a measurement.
{"formula": "BaY2CuO5", "space_group": "Pnma", "property": "relaxed structure and ground state", "method": {"name": "r²SCAN+D4", "program": "dft", "in_general": "The crystal is relaxed with density functional theory in a plane-wave PAW code, using r²SCAN+D4, with spin. That is r²SCAN, a meta-GGA functional, with the D4 correction for dispersion forces. DFT starts from a learned potential's guess (PET-MAD or PET-OMat) where that lies near the starting structure, and from the starting structure too where the guess goes far. A few collinear magnetic orders are tried wherever a moment survives, and the relaxation keeps the starting symmetry unless such an order lowers it. All this is at 0 K, for perfectly ordered crystals, without zero-point energy, spin–orbit coupling or a Hubbard U. D4 adds an attraction between pairs of atoms, whose strength goes by their elements, their numbers of neighbours and their estimated charges, and a term for triples. For many elements the pairs' strength can change abruptly with the number of neighbours, which put steps of up to 40 meV per atom in the energies of their measured crystals as we scaled the cells. Such steps turned up with Be, Na, Mg, K, Ca, Cr, Mn, Fe, Co, Ni, Rb, Sr, Tc, Ru, Pd, In, Sn, Cs, Ba, Eu, Re, Os, Tl and Pb, though seldom with some of them. Smaller ones, of up to about 7 meV per atom, also turned up with some of the other elements, most often Mo and W."}, "notes": ["The dispersion term of r²SCAN+D4 can change abruptly with an atom's number of neighbours. As we scaled measured crystals' cells, this put steps of up to 10 meV per atom in the energies of some with Ba. We didn't check this crystal or its elements' references for such a step. One could make its cell and energy wrong."], "structure": {"cell": {"a": 12.133, "b": 5.649, "c": 7.132}, "sites": [["Ba", "4c", 0.095, 0.25, 0.0691], ["Y", "4c", 0.2121, 0.25, 0.615], ["Y", "4c", 0.4258, 0.25, 0.8964], ["Cu", "4c", 0.3394, 0.25, 0.284], ["O", "4c", 0.3999, 0.25, 0.5813], ["O", "8d", 0.0674, 0.5073, 0.6652], ["O", "8d", 0.2278, 0.0049, 0.3552]], "relaxed_in": "r²SCAN+D4", "starting_structure": "a measured one from the Crystallography Open Database", "before_relaxation": {"space_group": "Pnma", "cell": {"a": 12.179, "b": 5.659, "c": 7.132}, "sites": [["Ba", "4c", 0.0952, 0.25, 0.0698], ["Y", "4c", 0.2118, 0.25, 0.6163], ["Y", "4c", 0.4261, 0.25, 0.8958], ["Cu", "4c", 0.3406, 0.25, 0.2873], ["O", "4c", 0.3996, 0.25, 0.5801], ["O", "8d", 0.0675, 0.5072, 0.6655], ["O", "8d", 0.2276, 0.0044, 0.3562]]}}, "values": {"volume_Å3_per_atom": 13.58, "density_g_per_cm3": 6.23, "formation_energy_eV_per_atom": -3.032, "band_gap_eV": 1.61, "least_direct_gap_eV": 1.61, "magnetic_order": "antiferromagnetic", "net_spin_moment_μB_per_formula_unit": 0.0, "largest_atomic_spin_moment_μB": 0.63}, "measured": ["Measured at 293 K: a = 12.179 Å, b = 5.659 Å and c = 7.132 Å (Hsu et al., Acta Crystallographica B, 1996; COD 2101545). The relaxed volume is 0.6% smaller. In the measured cell, the relaxed fractional coordinates put every atom within 0.03 Å of its measured place."], "notes_on_the_results": {"notes": ["Relaxed BaY₂CuO₅: space group Pnma, 36 atoms in the primitive cell, 13.58 Å³ per atom, 6.23 g/cm³", "Neighbours: Ba has 11 O at 2.60 to 3.24 Å. Y1 has 7 O at 2.29 to 2.35 Å. Y2 has 7 O at 2.27 to 2.37 Å and 1 Cu at 2.96 Å. Cu has 5 O (2 at 1.97, 2 at 2.00 and 1 at 2.24 Å) and 2 Y at 2.82 and 2.96 Å [CuO₅ square pyramid]. O1 has 1 Cu at 2.24 Å, 2 Y at 2.27 and 2.29 Å and 3 Ba (1 at 2.60 and 2 at 2.83 Å). O2 and O3 have 1 Cu at 1.97 to 2.00 Å, 3 Y at 2.29 to 2.37 Å and 2 Ba at 2.95 to 3.24 Å. The shortest Ba–Cu distance is 3.27 Å, Y–Y 3.28 Å, Ba–Y 3.54 Å and Ba–Ba 3.78 Å.", "Formation energy: −3.032 eV per atom, from bcc Ba (space group Im-3m), hcp Y (space group P6_3/mmc, ferromagnetic in r²SCAN+D4, unlike the real metal; the moments lower it by about 40 meV per atom), fcc Cu (space group Fm-3m) and O₂ molecules.", "Magnetism: antiferromagnetic, with no net moment. Spins are opposed in half of the Cu–Cu pairs at 5.04 Å and in all at 5.65 Å. The spins form alternating (011) layers, 4.4 Å apart. The moments within atomic spheres, whose radii are about 0.4 of each atom's shortest bond and so grow with it, are Cu ±0.63, O2 ±0.08, O3 ±0.09 μB.", "This is the lowest state found from 14 collinear starts. On the structure relaxed from parallel spins, rougher runs with fewer k-points give the states these energies in meV per Cu, by the share of Cu–Cu pairs that are opposed: this order (half at 5.04 Å, half at 5.71 Å, none at 6.09 Å and all at 7.13 Å), −8.9; half at 5.04 Å, half at 5.71 Å, none at 6.09 Å and none at 7.13 Å, −8.9; none at 5.04 Å, all at 5.71 Å, all at 6.09 Å and none at 7.13 Å, −7.6; all at 5.04 Å, none at 5.71 Å, all at 6.09 Å and none at 7.13 Å, −6.0; parallel, 0. With the full k-points, and relaxed only where that promised a gain, this state lies 9.0 meV per Cu below parallel spins. This order promised next to none, so its structure is the one to which the parallel start relaxed. The list leaves out further states, from −5.5 up.", "Band gap (r²SCAN+D4): 1.61 eV, direct. That is in the zone of the magnetic cell, which is twice as large as the crystal's primitive cell and folds its bands."]}, "run_times": {"this_calculation": ["The learned potential PET-MAD, first guess at the structure, which DFT may not use (36 atoms): 17 s on 4 vCPUs (AMD EPYC).", "r²SCAN+D4 single point, 15 runs (spin-polarised): from 8 s (36 atoms, 18 k-points, light settings) to 82 s (72 atoms, 8 k-points, light settings) on 16 vCPUs, summing to 7.2 min.", "r²SCAN+D4 single point, 6 runs (36 atoms, light settings): from 11 s (18 k-points) to 65 s (18 k-points, spin-polarised) on 4 vCPUs, summing to 2.9 min.", "r²SCAN+D4 relaxation (36 atoms, 40 k-points, spin-polarised, 6 steps): 44 s on 16 vCPUs (Intel Xeon).", "r²SCAN+D4 single point with band energies, 3 runs (72 atoms, 48 k-points, spin-polarised): from 2.5 min (bands at 55 k-points) to 2.6 min (bands at 32 k-points) on 16 vCPUs, summing to 7.5 min.", "Together these used 4.3 vCPU-hours."]}}